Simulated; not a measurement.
{"series": "Quadrupole couplings: oxygen vacancies in amorphous In–Ga–Zn oxides with In:Zn = 1:2", "what_changes": "Ga's share of the cations, and the rate of cooling where the members' names differ in it", "about": "These values are gathered from the members' own records, and the series may have further members that aren't given here. A pair of members is compared in the methods that have both. The methods disagree on it if two put it in opposite orders, each by more than any stated margin, and it's otherwise too close to tell if one is within that margin. Signs are counted likewise. A percentage is null where the mean size is within the margin. Agreement between methods doesn't show that they're right.", "quantities": [{"quantity": "the mean over a film of the size of ¹¹⁵In's C_Q at a metal with a share of the trapped electrons at charge 0, in MHz", "methods_and_checks": ["Plane-wave PAW DFT in VASP 6.6.1, with the potentials In_d, Ga_d_GW, Zn, O and H, at 450 eV, in a periodic amorphous cell of about 72 metal atoms, made self-consistent at the one k-point (¼, ¼, ¼). Each run begins with a rough one in PBEsol, which in a charged cell gives a BRMIX warning, as it starts from neutral atoms. Every run is a single point at a structure that r²SCAN relaxed in our DFT code, in a cell that a learned potential had quenched. A defect's structure is a minimum from a search about one site. It needn't be the lowest there, nor its charge the stable one. The cell has one defect for about 100 O, and a uniform background cancels any charge. Its O are matched to the perfect film's by the least movement, which also names any vacant site, and a distance from the defect is from the nearest of that site and its H. r²SCAN and LAK are meta-GGAs, and HSE06 is a screened hybrid. A quadrupole coupling, as NMR sees it, is C_Q = eQV_zz/h, where V_zz is the largest principal value in size of the electric field gradient at the nucleus, with the atoms at rest and no spin. η is that tensor's asymmetry, from 0 to 1, and near 1 the sign of C_Q means little. Q is 2.85783 for ²H, −25.58 for ¹⁷O, 772 for ¹¹⁵In, 107 for ⁷¹Ga and 122 for ⁶⁷Zn, in mb (Pyykkö, Mol. Phys. 116, 1328, 2018), the last good to 8%. The cores are frozen, so their polarisation is left out. The atoms described are any H, any hydroxyl's O, the nearest metal to any H on metal and, where electrons are trapped, the nearby metal or pair of metals whose spheres gain most s electrons in r²SCAN. Beside an H, those must also match the metals that hold the electrons in our DFT code. If that leaves no O or no metal, the most changed one is added, which is that within 4 Å whose 1s level the defect moves most, up or down. In, Ga and Zn count as bonded to O within 2.65, 2.35 and 2.5 Å, and to H within 2.45, 2.2 and 2.25, and H to O within 1.3. Against PySCF's r²SCAN with all electrons in 11 small molecules, the gradients at In, Ga and Zn were on average 10 to 12% too small with the usual potentials, and 2 to 4% with semicore ones, which free the next s and p shells. With either they were about 4% too small at O, and 3% too large at H. In four cells of amorphous InGaZnO₄, semicore potentials raised In's by 10%, Ga's by 9% and Zn's by 4%. No value here is corrected for that. In five defects' cells with the usual potentials, a cutoff of 600 eV or four k-points moved an element's in r²SCAN by under 1% on average. No larger cell was tried, and no second code has repeated a film. Against seven measured couplings of Zn, Ga and O in crystalline oxides and hydroxides, r²SCAN's median miss was 20%, which misses our bar of 15%, LAK's 20% and HSE06's 18%. r²SCAN's were 20 to 26% too small at three Ga, 43% at the one Zn, and up to 17% too large at three O. With semicore potentials, which we tried afterwards, its median miss was 18%. We found none at In or H, or in a film. Sites with no such form, which can be most of them, give no value. Two sites that lead to one form count once, and a quantity is over those that have it in all its methods. The methods share their atoms, so they can agree on a difference that is only the sample's scatter."], "members": [{"member": "In:Ga:Zn = 1:0:2, cooled at 10 K/ps", "note": "Over 21 values, with a standard error of about 23. In 8, the form is shallow in r²SCAN, and may ionise in a larger cell. In 5, the form leaves a lasting rearrangement of the film. In 2, the form relaxes to another structure in HSE06. In 1, the form lies over another that a wider search found at its site.", "r²SCAN": 232.0, "LAK": 242.0, "HSE06": 250.0}, {"member": "In:Ga:Zn = 1:1:2, cooled at 30 K/ps", "note": "Over 17 values, with a standard error of about 25. In 1, the form relaxes to another structure in HSE06. In 1, the form is shallow in r²SCAN, and may ionise in a larger cell. In 2, the form leaves a lasting rearrangement of the film.", "r²SCAN": 258.0, "LAK": 265.0, "HSE06": 275.0}, {"member": "In:Ga:Zn = 1:3:2, cooled at 10 K/ps", "note": "Over 15 values, with a standard error of about 19. In 1, the form lies over another that a wider search found at its site. In 1, the form leaves a lasting rearrangement of the film.", "r²SCAN": 287.0, "LAK": 291.0, "HSE06": 305.0}], "agreement": {"margin": 36.0, "all methods": {"on_each_member's_sign": {"agree": 3, "disagree": 0}, "on_each_pair's_order": {"agree": 1, "disagree": 0, "too_close_to_tell": 2}}, "LAK against r²SCAN": {"on_each_member's_sign": {"agree": 3, "disagree": 0}, "on_each_pair's_order": {"agree": 1, "disagree": 0, "too_close_to_tell": 2}, "mean_difference": 7.0, "mean_absolute_difference_as_percent_of_the_mean_size": 2.7, "mean_absolute_difference_in_changes_between_members_as_percent_of_their_mean_size": 10.9}, "HSE06 against r²SCAN": {"on_each_member's_sign": {"agree": 3, "disagree": 0}, "on_each_pair's_order": {"agree": 1, "disagree": 0, "too_close_to_tell": 2}, "mean_difference": 17.7, "mean_absolute_difference_as_percent_of_the_mean_size": 6.8, "mean_absolute_difference_in_changes_between_members_as_percent_of_their_mean_size": 1.8}}}, {"quantity": "the mean over a film of the size of ¹¹⁵In's C_Q at the most changed metal within 4 Å at charge +2, in MHz", "methods_and_checks": ["Plane-wave PAW DFT in VASP 6.6.1, with the potentials In_d, Ga_d_GW, Zn, O and H, at 450 eV, in a periodic amorphous cell of about 72 metal atoms, made self-consistent at the one k-point (¼, ¼, ¼). Each run begins with a rough one in PBEsol, which in a charged cell gives a BRMIX warning, as it starts from neutral atoms. Every run is a single point at a structure that r²SCAN relaxed in our DFT code, in a cell that a learned potential had quenched. A defect's structure is a minimum from a search about one site. It needn't be the lowest there, nor its charge the stable one. The cell has one defect for about 100 O, and a uniform background cancels any charge. Its O are matched to the perfect film's by the least movement, which also names any vacant site, and a distance from the defect is from the nearest of that site and its H. r²SCAN and LAK are meta-GGAs, and HSE06 is a screened hybrid. A quadrupole coupling, as NMR sees it, is C_Q = eQV_zz/h, where V_zz is the largest principal value in size of the electric field gradient at the nucleus, with the atoms at rest and no spin. η is that tensor's asymmetry, from 0 to 1, and near 1 the sign of C_Q means little. Q is 2.85783 for ²H, −25.58 for ¹⁷O, 772 for ¹¹⁵In, 107 for ⁷¹Ga and 122 for ⁶⁷Zn, in mb (Pyykkö, Mol. Phys. 116, 1328, 2018), the last good to 8%. The cores are frozen, so their polarisation is left out. The atoms described are any H, any hydroxyl's O, the nearest metal to any H on metal and, where electrons are trapped, the nearby metal or pair of metals whose spheres gain most s electrons in r²SCAN. Beside an H, those must also match the metals that hold the electrons in our DFT code. If that leaves no O or no metal, the most changed one is added, which is that within 4 Å whose 1s level the defect moves most, up or down. In, Ga and Zn count as bonded to O within 2.65, 2.35 and 2.5 Å, and to H within 2.45, 2.2 and 2.25, and H to O within 1.3. Against PySCF's r²SCAN with all electrons in 11 small molecules, the gradients at In, Ga and Zn were on average 10 to 12% too small with the usual potentials, and 2 to 4% with semicore ones, which free the next s and p shells. With either they were about 4% too small at O, and 3% too large at H. In four cells of amorphous InGaZnO₄, semicore potentials raised In's by 10%, Ga's by 9% and Zn's by 4%. No value here is corrected for that. In five defects' cells with the usual potentials, a cutoff of 600 eV or four k-points moved an element's in r²SCAN by under 1% on average. No larger cell was tried, and no second code has repeated a film. Against seven measured couplings of Zn, Ga and O in crystalline oxides and hydroxides, r²SCAN's median miss was 20%, which misses our bar of 15%, LAK's 20% and HSE06's 18%. r²SCAN's were 20 to 26% too small at three Ga, 43% at the one Zn, and up to 17% too large at three O. With semicore potentials, which we tried afterwards, its median miss was 18%. We found none at In or H, or in a film. Sites with no such form, which can be most of them, give no value. Two sites that lead to one form count once, and a quantity is over those that have it in all its methods. The methods share their atoms, so they can agree on a difference that is only the sample's scatter."], "members": [{"member": "In:Ga:Zn = 1:0:2, cooled at 10 K/ps", "note": "Over 9 values, with a standard error of about 23. In 3, the form leaves a lasting rearrangement of the film. In 1, the form relaxes to another structure in HSE06. In 1, the form lies over another that a wider search found at its site.", "r²SCAN": 246.0, "LAK": 244.0, "HSE06": 260.0}, {"member": "In:Ga:Zn = 1:1:2, cooled at 30 K/ps", "note": "Over 7 values, with a standard error of about 28. In 5, the form leaves a lasting rearrangement of the film.", "r²SCAN": 298.0, "LAK": 293.0, "HSE06": 316.0}, {"member": "In:Ga:Zn = 1:3:2, cooled at 10 K/ps", "note": "Over 6 values, with a standard error of about 43. In 1, the form lies over another that a wider search found at its site. In 1, the form leaves a lasting rearrangement of the film.", "r²SCAN": 209.0, "LAK": 205.0, "HSE06": 221.0}], "agreement": {"margin": 61.0, "all methods": {"on_each_member's_sign": {"agree": 3, "disagree": 0}, "on_each_pair's_order": {"agree": 1, "disagree": 0, "too_close_to_tell": 2}}, "LAK against r²SCAN": {"on_each_member's_sign": {"agree": 3, "disagree": 0}, "on_each_pair's_order": {"agree": 1, "disagree": 0, "too_close_to_tell": 2}, "mean_difference": -3.67, "mean_absolute_difference_as_percent_of_the_mean_size": 1.5, "mean_absolute_difference_in_changes_between_members_as_percent_of_their_mean_size": null}, "HSE06 against r²SCAN": {"on_each_member's_sign": {"agree": 3, "disagree": 0}, "on_each_pair's_order": {"agree": 1, "disagree": 0, "too_close_to_tell": 2}, "mean_difference": 14.7, "mean_absolute_difference_as_percent_of_the_mean_size": 5.8, "mean_absolute_difference_in_changes_between_members_as_percent_of_their_mean_size": null}}}, {"quantity": "the mean over a film of the size of ¹⁷O's C_Q at the most changed O within 4 Å at charge +2, in MHz", "methods_and_checks": ["Plane-wave PAW DFT in VASP 6.6.1, with the potentials In_d, Ga_d_GW, Zn, O and H, at 450 eV, in a periodic amorphous cell of about 72 metal atoms, made self-consistent at the one k-point (¼, ¼, ¼). Each run begins with a rough one in PBEsol, which in a charged cell gives a BRMIX warning, as it starts from neutral atoms. Every run is a single point at a structure that r²SCAN relaxed in our DFT code, in a cell that a learned potential had quenched. A defect's structure is a minimum from a search about one site. It needn't be the lowest there, nor its charge the stable one. The cell has one defect for about 100 O, and a uniform background cancels any charge. Its O are matched to the perfect film's by the least movement, which also names any vacant site, and a distance from the defect is from the nearest of that site and its H. r²SCAN and LAK are meta-GGAs, and HSE06 is a screened hybrid. A quadrupole coupling, as NMR sees it, is C_Q = eQV_zz/h, where V_zz is the largest principal value in size of the electric field gradient at the nucleus, with the atoms at rest and no spin. η is that tensor's asymmetry, from 0 to 1, and near 1 the sign of C_Q means little. Q is 2.85783 for ²H, −25.58 for ¹⁷O, 772 for ¹¹⁵In, 107 for ⁷¹Ga and 122 for ⁶⁷Zn, in mb (Pyykkö, Mol. Phys. 116, 1328, 2018), the last good to 8%. The cores are frozen, so their polarisation is left out. The atoms described are any H, any hydroxyl's O, the nearest metal to any H on metal and, where electrons are trapped, the nearby metal or pair of metals whose spheres gain most s electrons in r²SCAN. Beside an H, those must also match the metals that hold the electrons in our DFT code. If that leaves no O or no metal, the most changed one is added, which is that within 4 Å whose 1s level the defect moves most, up or down. In, Ga and Zn count as bonded to O within 2.65, 2.35 and 2.5 Å, and to H within 2.45, 2.2 and 2.25, and H to O within 1.3. Against PySCF's r²SCAN with all electrons in 11 small molecules, the gradients at In, Ga and Zn were on average 10 to 12% too small with the usual potentials, and 2 to 4% with semicore ones, which free the next s and p shells. With either they were about 4% too small at O, and 3% too large at H. In four cells of amorphous InGaZnO₄, semicore potentials raised In's by 10%, Ga's by 9% and Zn's by 4%. No value here is corrected for that. In five defects' cells with the usual potentials, a cutoff of 600 eV or four k-points moved an element's in r²SCAN by under 1% on average. No larger cell was tried, and no second code has repeated a film. Against seven measured couplings of Zn, Ga and O in crystalline oxides and hydroxides, r²SCAN's median miss was 20%, which misses our bar of 15%, LAK's 20% and HSE06's 18%. r²SCAN's were 20 to 26% too small at three Ga, 43% at the one Zn, and up to 17% too large at three O. With semicore potentials, which we tried afterwards, its median miss was 18%. We found none at In or H, or in a film. Sites with no such form, which can be most of them, give no value. Two sites that lead to one form count once, and a quantity is over those that have it in all its methods. The methods share their atoms, so they can agree on a difference that is only the sample's scatter."], "members": [{"member": "In:Ga:Zn = 1:0:2, cooled at 10 K/ps", "note": "Over 31 values, with a standard error of about 0.21. In 13, the form leaves a lasting rearrangement of the film. In 1, the form relaxes to another structure in HSE06. In 5, the form lies over another that a wider search found at its site.", "r²SCAN": 3.15, "LAK": 2.99, "HSE06": 3.29}, {"member": "In:Ga:Zn = 1:1:2, cooled at 30 K/ps", "note": "Over 35 values, with a standard error of about 0.22. In 18, the form leaves a lasting rearrangement of the film. In 1, the form relaxes to another structure in HSE06. In 6, the form lies over another that a wider search found at its site.", "r²SCAN": 3.37, "LAK": 3.17, "HSE06": 3.49}, {"member": "In:Ga:Zn = 1:3:2, cooled at 10 K/ps", "note": "Over 33 values, with a standard error of about 0.23. In 11, the form leaves a lasting rearrangement of the film. In 5, the form lies over another that a wider search found at its site.", "r²SCAN": 4.31, "LAK": 4.07, "HSE06": 4.46}], "agreement": {"margin": 0.33, "all methods": {"on_each_member's_sign": {"agree": 3, "disagree": 0}, "on_each_pair's_order": {"agree": 2, "disagree": 0, "too_close_to_tell": 1}}, "LAK against r²SCAN": {"on_each_member's_sign": {"agree": 3, "disagree": 0}, "on_each_pair's_order": {"agree": 2, "disagree": 0, "too_close_to_tell": 1}, "mean_difference": -0.2, "mean_absolute_difference_as_percent_of_the_mean_size": 5.5, "mean_absolute_difference_in_changes_between_members_as_percent_of_their_mean_size": 6.9}, "HSE06 against r²SCAN": {"on_each_member's_sign": {"agree": 3, "disagree": 0}, "on_each_pair's_order": {"agree": 2, "disagree": 0, "too_close_to_tell": 1}, "mean_difference": 0.137, "mean_absolute_difference_as_percent_of_the_mean_size": 3.8, "mean_absolute_difference_in_changes_between_members_as_percent_of_their_mean_size": 2.6}}}, {"quantity": "the mean over a film of the size of ¹⁷O's C_Q at the most changed O within 4 Å at charge 0, in MHz", "methods_and_checks": ["Plane-wave PAW DFT in VASP 6.6.1, with the potentials In_d, Ga_d_GW, Zn, O and H, at 450 eV, in a periodic amorphous cell of about 72 metal atoms, made self-consistent at the one k-point (¼, ¼, ¼). Each run begins with a rough one in PBEsol, which in a charged cell gives a BRMIX warning, as it starts from neutral atoms. Every run is a single point at a structure that r²SCAN relaxed in our DFT code, in a cell that a learned potential had quenched. A defect's structure is a minimum from a search about one site. It needn't be the lowest there, nor its charge the stable one. The cell has one defect for about 100 O, and a uniform background cancels any charge. Its O are matched to the perfect film's by the least movement, which also names any vacant site, and a distance from the defect is from the nearest of that site and its H. r²SCAN and LAK are meta-GGAs, and HSE06 is a screened hybrid. A quadrupole coupling, as NMR sees it, is C_Q = eQV_zz/h, where V_zz is the largest principal value in size of the electric field gradient at the nucleus, with the atoms at rest and no spin. η is that tensor's asymmetry, from 0 to 1, and near 1 the sign of C_Q means little. Q is 2.85783 for ²H, −25.58 for ¹⁷O, 772 for ¹¹⁵In, 107 for ⁷¹Ga and 122 for ⁶⁷Zn, in mb (Pyykkö, Mol. Phys. 116, 1328, 2018), the last good to 8%. The cores are frozen, so their polarisation is left out. The atoms described are any H, any hydroxyl's O, the nearest metal to any H on metal and, where electrons are trapped, the nearby metal or pair of metals whose spheres gain most s electrons in r²SCAN. Beside an H, those must also match the metals that hold the electrons in our DFT code. If that leaves no O or no metal, the most changed one is added, which is that within 4 Å whose 1s level the defect moves most, up or down. In, Ga and Zn count as bonded to O within 2.65, 2.35 and 2.5 Å, and to H within 2.45, 2.2 and 2.25, and H to O within 1.3. Against PySCF's r²SCAN with all electrons in 11 small molecules, the gradients at In, Ga and Zn were on average 10 to 12% too small with the usual potentials, and 2 to 4% with semicore ones, which free the next s and p shells. With either they were about 4% too small at O, and 3% too large at H. In four cells of amorphous InGaZnO₄, semicore potentials raised In's by 10%, Ga's by 9% and Zn's by 4%. No value here is corrected for that. In five defects' cells with the usual potentials, a cutoff of 600 eV or four k-points moved an element's in r²SCAN by under 1% on average. No larger cell was tried, and no second code has repeated a film. Against seven measured couplings of Zn, Ga and O in crystalline oxides and hydroxides, r²SCAN's median miss was 20%, which misses our bar of 15%, LAK's 20% and HSE06's 18%. r²SCAN's were 20 to 26% too small at three Ga, 43% at the one Zn, and up to 17% too large at three O. With semicore potentials, which we tried afterwards, its median miss was 18%. We found none at In or H, or in a film. Sites with no such form, which can be most of them, give no value. Two sites that lead to one form count once, and a quantity is over those that have it in all its methods. The methods share their atoms, so they can agree on a difference that is only the sample's scatter."], "members": [{"member": "In:Ga:Zn = 1:0:2, cooled at 10 K/ps", "note": "Over 26 values, with a standard error of about 0.24. In 8, the form is shallow in r²SCAN, and may ionise in a larger cell. In 5, the form leaves a lasting rearrangement of the film. In 2, the form relaxes to another structure in HSE06. In 1, the form lies over another that a wider search found at its site.", "r²SCAN": 2.89, "LAK": 2.72, "HSE06": 3.03}, {"member": "In:Ga:Zn = 1:1:2, cooled at 30 K/ps", "note": "Over 32 values, with a standard error of about 0.23. In 6, the form leaves a lasting rearrangement of the film. In 1, the form relaxes to another structure in HSE06. In 1, the form is shallow in r²SCAN, and may ionise in a larger cell.", "r²SCAN": 3.18, "LAK": 2.98, "HSE06": 3.3}, {"member": "In:Ga:Zn = 1:3:2, cooled at 10 K/ps", "note": "Over 32 values, with a standard error of about 0.23. In 1, the form lies over another that a wider search found at its site. In 2, the form leaves a lasting rearrangement of the film.", "r²SCAN": 4.22, "LAK": 3.96, "HSE06": 4.36}], "agreement": {"margin": 0.35, "all methods": {"on_each_member's_sign": {"agree": 3, "disagree": 0}, "on_each_pair's_order": {"agree": 2, "disagree": 0, "too_close_to_tell": 1}}, "LAK against r²SCAN": {"on_each_member's_sign": {"agree": 3, "disagree": 0}, "on_each_pair's_order": {"agree": 2, "disagree": 0, "too_close_to_tell": 1}, "mean_difference": -0.21, "mean_absolute_difference_as_percent_of_the_mean_size": 6.1, "mean_absolute_difference_in_changes_between_members_as_percent_of_their_mean_size": 6.8}, "HSE06 against r²SCAN": {"on_each_member's_sign": {"agree": 3, "disagree": 0}, "on_each_pair's_order": {"agree": 2, "disagree": 0, "too_close_to_tell": 1}, "mean_difference": 0.133, "mean_absolute_difference_as_percent_of_the_mean_size": 3.9, "mean_absolute_difference_in_changes_between_members_as_percent_of_their_mean_size": 1.5}}}, {"quantity": "the mean over a film of the size of ⁶⁷Zn's C_Q at a metal with a share of the trapped electrons at charge 0, in MHz", "methods_and_checks": ["Plane-wave PAW DFT in VASP 6.6.1, with the potentials In_d, Ga_d_GW, Zn, O and H, at 450 eV, in a periodic amorphous cell of about 72 metal atoms, made self-consistent at the one k-point (¼, ¼, ¼). Each run begins with a rough one in PBEsol, which in a charged cell gives a BRMIX warning, as it starts from neutral atoms. Every run is a single point at a structure that r²SCAN relaxed in our DFT code, in a cell that a learned potential had quenched. A defect's structure is a minimum from a search about one site. It needn't be the lowest there, nor its charge the stable one. The cell has one defect for about 100 O, and a uniform background cancels any charge. Its O are matched to the perfect film's by the least movement, which also names any vacant site, and a distance from the defect is from the nearest of that site and its H. r²SCAN and LAK are meta-GGAs, and HSE06 is a screened hybrid. A quadrupole coupling, as NMR sees it, is C_Q = eQV_zz/h, where V_zz is the largest principal value in size of the electric field gradient at the nucleus, with the atoms at rest and no spin. η is that tensor's asymmetry, from 0 to 1, and near 1 the sign of C_Q means little. Q is 2.85783 for ²H, −25.58 for ¹⁷O, 772 for ¹¹⁵In, 107 for ⁷¹Ga and 122 for ⁶⁷Zn, in mb (Pyykkö, Mol. Phys. 116, 1328, 2018), the last good to 8%. The cores are frozen, so their polarisation is left out. The atoms described are any H, any hydroxyl's O, the nearest metal to any H on metal and, where electrons are trapped, the nearby metal or pair of metals whose spheres gain most s electrons in r²SCAN. Beside an H, those must also match the metals that hold the electrons in our DFT code. If that leaves no O or no metal, the most changed one is added, which is that within 4 Å whose 1s level the defect moves most, up or down. In, Ga and Zn count as bonded to O within 2.65, 2.35 and 2.5 Å, and to H within 2.45, 2.2 and 2.25, and H to O within 1.3. Against PySCF's r²SCAN with all electrons in 11 small molecules, the gradients at In, Ga and Zn were on average 10 to 12% too small with the usual potentials, and 2 to 4% with semicore ones, which free the next s and p shells. With either they were about 4% too small at O, and 3% too large at H. In four cells of amorphous InGaZnO₄, semicore potentials raised In's by 10%, Ga's by 9% and Zn's by 4%. No value here is corrected for that. In five defects' cells with the usual potentials, a cutoff of 600 eV or four k-points moved an element's in r²SCAN by under 1% on average. No larger cell was tried, and no second code has repeated a film. Against seven measured couplings of Zn, Ga and O in crystalline oxides and hydroxides, r²SCAN's median miss was 20%, which misses our bar of 15%, LAK's 20% and HSE06's 18%. r²SCAN's were 20 to 26% too small at three Ga, 43% at the one Zn, and up to 17% too large at three O. With semicore potentials, which we tried afterwards, its median miss was 18%. We found none at In or H, or in a film. Sites with no such form, which can be most of them, give no value. Two sites that lead to one form count once, and a quantity is over those that have it in all its methods. The methods share their atoms, so they can agree on a difference that is only the sample's scatter."], "members": [{"member": "In:Ga:Zn = 1:0:2, cooled at 10 K/ps", "note": "Over 20 values, with a standard error of about 2.5. In 7, the form is shallow in r²SCAN, and may ionise in a larger cell. In 1, the form relaxes to another structure in HSE06. In 3, the form leaves a lasting rearrangement of the film.", "r²SCAN": 20.7, "LAK": 21.1, "HSE06": 21.3}, {"member": "In:Ga:Zn = 1:1:2, cooled at 30 K/ps", "note": "Over 10 values, with a standard error of about 3.4. In 4, the form leaves a lasting rearrangement of the film. In 1, the form is shallow in r²SCAN, and may ionise in a larger cell.", "r²SCAN": 19.0, "LAK": 19.6, "HSE06": 19.8}, {"member": "In:Ga:Zn = 1:3:2, cooled at 10 K/ps", "note": "Over 7 values, with a standard error of about 3.0. In 2, the form leaves a lasting rearrangement of the film.", "r²SCAN": 21.5, "LAK": 22.2, "HSE06": 22.5}], "agreement": {"margin": 4.8, "all methods": {"on_each_member's_sign": {"agree": 3, "disagree": 0}, "on_each_pair's_order": {"agree": 0, "disagree": 0, "too_close_to_tell": 3}}, "LAK against r²SCAN": {"on_each_member's_sign": {"agree": 3, "disagree": 0}, "on_each_pair's_order": {"agree": 0, "disagree": 0, "too_close_to_tell": 3}, "mean_difference": 0.567, "mean_absolute_difference_as_percent_of_the_mean_size": 2.8, "mean_absolute_difference_in_changes_between_members_as_percent_of_their_mean_size": null}, "HSE06 against r²SCAN": {"on_each_member's_sign": {"agree": 3, "disagree": 0}, "on_each_pair's_order": {"agree": 0, "disagree": 0, "too_close_to_tell": 3}, "mean_difference": 0.8, "mean_absolute_difference_as_percent_of_the_mean_size": 3.9, "mean_absolute_difference_in_changes_between_members_as_percent_of_their_mean_size": null}}}, {"quantity": "the mean over a film of the size of ⁶⁷Zn's C_Q at the most changed metal within 4 Å at charge +2, in MHz", "methods_and_checks": ["Plane-wave PAW DFT in VASP 6.6.1, with the potentials In_d, Ga_d_GW, Zn, O and H, at 450 eV, in a periodic amorphous cell of about 72 metal atoms, made self-consistent at the one k-point (¼, ¼, ¼). Each run begins with a rough one in PBEsol, which in a charged cell gives a BRMIX warning, as it starts from neutral atoms. Every run is a single point at a structure that r²SCAN relaxed in our DFT code, in a cell that a learned potential had quenched. A defect's structure is a minimum from a search about one site. It needn't be the lowest there, nor its charge the stable one. The cell has one defect for about 100 O, and a uniform background cancels any charge. Its O are matched to the perfect film's by the least movement, which also names any vacant site, and a distance from the defect is from the nearest of that site and its H. r²SCAN and LAK are meta-GGAs, and HSE06 is a screened hybrid. A quadrupole coupling, as NMR sees it, is C_Q = eQV_zz/h, where V_zz is the largest principal value in size of the electric field gradient at the nucleus, with the atoms at rest and no spin. η is that tensor's asymmetry, from 0 to 1, and near 1 the sign of C_Q means little. Q is 2.85783 for ²H, −25.58 for ¹⁷O, 772 for ¹¹⁵In, 107 for ⁷¹Ga and 122 for ⁶⁷Zn, in mb (Pyykkö, Mol. Phys. 116, 1328, 2018), the last good to 8%. The cores are frozen, so their polarisation is left out. The atoms described are any H, any hydroxyl's O, the nearest metal to any H on metal and, where electrons are trapped, the nearby metal or pair of metals whose spheres gain most s electrons in r²SCAN. Beside an H, those must also match the metals that hold the electrons in our DFT code. If that leaves no O or no metal, the most changed one is added, which is that within 4 Å whose 1s level the defect moves most, up or down. In, Ga and Zn count as bonded to O within 2.65, 2.35 and 2.5 Å, and to H within 2.45, 2.2 and 2.25, and H to O within 1.3. Against PySCF's r²SCAN with all electrons in 11 small molecules, the gradients at In, Ga and Zn were on average 10 to 12% too small with the usual potentials, and 2 to 4% with semicore ones, which free the next s and p shells. With either they were about 4% too small at O, and 3% too large at H. In four cells of amorphous InGaZnO₄, semicore potentials raised In's by 10%, Ga's by 9% and Zn's by 4%. No value here is corrected for that. In five defects' cells with the usual potentials, a cutoff of 600 eV or four k-points moved an element's in r²SCAN by under 1% on average. No larger cell was tried, and no second code has repeated a film. Against seven measured couplings of Zn, Ga and O in crystalline oxides and hydroxides, r²SCAN's median miss was 20%, which misses our bar of 15%, LAK's 20% and HSE06's 18%. r²SCAN's were 20 to 26% too small at three Ga, 43% at the one Zn, and up to 17% too large at three O. With semicore potentials, which we tried afterwards, its median miss was 18%. We found none at In or H, or in a film. Sites with no such form, which can be most of them, give no value. Two sites that lead to one form count once, and a quantity is over those that have it in all its methods. The methods share their atoms, so they can agree on a difference that is only the sample's scatter."], "members": [{"member": "In:Ga:Zn = 1:0:2, cooled at 10 K/ps", "note": "Over 22 values, with a standard error of about 2.7. In 10, the form leaves a lasting rearrangement of the film. In 4, the form lies over another that a wider search found at its site.", "r²SCAN": 44.8, "LAK": 45.6, "HSE06": 45.6}, {"member": "In:Ga:Zn = 1:1:2, cooled at 30 K/ps", "note": "Over 22 values, with a standard error of about 2.3. In 8, the form leaves a lasting rearrangement of the film. In 5, the form lies over another that a wider search found at its site.", "r²SCAN": 48.3, "LAK": 49.0, "HSE06": 49.0}, {"member": "In:Ga:Zn = 1:3:2, cooled at 10 K/ps", "note": "Over 13 values, with a standard error of about 4.4. In 5, the form leaves a lasting rearrangement of the film. In 2, the form lies over another that a wider search found at its site.", "r²SCAN": 36.9, "LAK": 37.5, "HSE06": 37.5}], "agreement": {"margin": 6.2, "all methods": {"on_each_member's_sign": {"agree": 3, "disagree": 0}, "on_each_pair's_order": {"agree": 2, "disagree": 0, "too_close_to_tell": 1}}, "LAK against r²SCAN": {"on_each_member's_sign": {"agree": 3, "disagree": 0}, "on_each_pair's_order": {"agree": 2, "disagree": 0, "too_close_to_tell": 1}, "mean_difference": 0.7, "mean_absolute_difference_as_percent_of_the_mean_size": 1.6, "mean_absolute_difference_in_changes_between_members_as_percent_of_their_mean_size": 1.8}, "HSE06 against r²SCAN": {"on_each_member's_sign": {"agree": 3, "disagree": 0}, "on_each_pair's_order": {"agree": 2, "disagree": 0, "too_close_to_tell": 1}, "mean_difference": 0.7, "mean_absolute_difference_as_percent_of_the_mean_size": 1.6, "mean_absolute_difference_in_changes_between_members_as_percent_of_their_mean_size": 1.8}}}, {"quantity": "the mean over a film of the size of ⁷¹Ga's C_Q at a metal with a share of the trapped electrons at charge 0, in MHz", "methods_and_checks": ["Plane-wave PAW DFT in VASP 6.6.1, with the potentials In_d, Ga_d_GW, Zn, O and H, at 450 eV, in a periodic amorphous cell of about 72 metal atoms, made self-consistent at the one k-point (¼, ¼, ¼). Each run begins with a rough one in PBEsol, which in a charged cell gives a BRMIX warning, as it starts from neutral atoms. Every run is a single point at a structure that r²SCAN relaxed in our DFT code, in a cell that a learned potential had quenched. A defect's structure is a minimum from a search about one site. It needn't be the lowest there, nor its charge the stable one. The cell has one defect for about 100 O, and a uniform background cancels any charge. Its O are matched to the perfect film's by the least movement, which also names any vacant site, and a distance from the defect is from the nearest of that site and its H. r²SCAN and LAK are meta-GGAs, and HSE06 is a screened hybrid. A quadrupole coupling, as NMR sees it, is C_Q = eQV_zz/h, where V_zz is the largest principal value in size of the electric field gradient at the nucleus, with the atoms at rest and no spin. η is that tensor's asymmetry, from 0 to 1, and near 1 the sign of C_Q means little. Q is 2.85783 for ²H, −25.58 for ¹⁷O, 772 for ¹¹⁵In, 107 for ⁷¹Ga and 122 for ⁶⁷Zn, in mb (Pyykkö, Mol. Phys. 116, 1328, 2018), the last good to 8%. The cores are frozen, so their polarisation is left out. The atoms described are any H, any hydroxyl's O, the nearest metal to any H on metal and, where electrons are trapped, the nearby metal or pair of metals whose spheres gain most s electrons in r²SCAN. Beside an H, those must also match the metals that hold the electrons in our DFT code. If that leaves no O or no metal, the most changed one is added, which is that within 4 Å whose 1s level the defect moves most, up or down. In, Ga and Zn count as bonded to O within 2.65, 2.35 and 2.5 Å, and to H within 2.45, 2.2 and 2.25, and H to O within 1.3. Against PySCF's r²SCAN with all electrons in 11 small molecules, the gradients at In, Ga and Zn were on average 10 to 12% too small with the usual potentials, and 2 to 4% with semicore ones, which free the next s and p shells. With either they were about 4% too small at O, and 3% too large at H. In four cells of amorphous InGaZnO₄, semicore potentials raised In's by 10%, Ga's by 9% and Zn's by 4%. No value here is corrected for that. In five defects' cells with the usual potentials, a cutoff of 600 eV or four k-points moved an element's in r²SCAN by under 1% on average. No larger cell was tried, and no second code has repeated a film. Against seven measured couplings of Zn, Ga and O in crystalline oxides and hydroxides, r²SCAN's median miss was 20%, which misses our bar of 15%, LAK's 20% and HSE06's 18%. r²SCAN's were 20 to 26% too small at three Ga, 43% at the one Zn, and up to 17% too large at three O. With semicore potentials, which we tried afterwards, its median miss was 18%. We found none at In or H, or in a film. Sites with no such form, which can be most of them, give no value. Two sites that lead to one form count once, and a quantity is over those that have it in all its methods. The methods share their atoms, so they can agree on a difference that is only the sample's scatter."], "members": [{"member": "In:Ga:Zn = 1:1:2, cooled at 30 K/ps", "note": "Over 22 values, with a standard error of about 2.1. In 5, the form leaves a lasting rearrangement of the film.", "r²SCAN": 18.6, "LAK": 19.5, "HSE06": 19.6}, {"member": "In:Ga:Zn = 1:3:2, cooled at 10 K/ps", "note": "Over 35 values, with a standard error of about 1.1. In 1, the form lies over another that a wider search found at its site. In 1, the form leaves a lasting rearrangement of the film.", "r²SCAN": 18.6, "LAK": 19.5, "HSE06": 19.5}], "agreement": {"margin": 2.9, "all methods": {"on_each_member's_sign": {"agree": 2, "disagree": 0}, "on_each_pair's_order": {"agree": 0, "disagree": 0, "too_close_to_tell": 1}}, "LAK against r²SCAN": {"on_each_member's_sign": {"agree": 2, "disagree": 0}, "on_each_pair's_order": {"agree": 0, "disagree": 0, "too_close_to_tell": 1}, "mean_difference": 0.9, "mean_absolute_difference_as_percent_of_the_mean_size": 4.8, "mean_absolute_difference_in_changes_between_members_as_percent_of_their_mean_size": null}, "HSE06 against r²SCAN": {"on_each_member's_sign": {"agree": 2, "disagree": 0}, "on_each_pair's_order": {"agree": 0, "disagree": 0, "too_close_to_tell": 1}, "mean_difference": 0.95, "mean_absolute_difference_as_percent_of_the_mean_size": 5.1, "mean_absolute_difference_in_changes_between_members_as_percent_of_their_mean_size": null}}}, {"quantity": "the mean over a film of the size of ⁷¹Ga's C_Q at the most changed metal within 4 Å at charge +2, in MHz", "methods_and_checks": ["Plane-wave PAW DFT in VASP 6.6.1, with the potentials In_d, Ga_d_GW, Zn, O and H, at 450 eV, in a periodic amorphous cell of about 72 metal atoms, made self-consistent at the one k-point (¼, ¼, ¼). Each run begins with a rough one in PBEsol, which in a charged cell gives a BRMIX warning, as it starts from neutral atoms. Every run is a single point at a structure that r²SCAN relaxed in our DFT code, in a cell that a learned potential had quenched. A defect's structure is a minimum from a search about one site. It needn't be the lowest there, nor its charge the stable one. The cell has one defect for about 100 O, and a uniform background cancels any charge. Its O are matched to the perfect film's by the least movement, which also names any vacant site, and a distance from the defect is from the nearest of that site and its H. r²SCAN and LAK are meta-GGAs, and HSE06 is a screened hybrid. A quadrupole coupling, as NMR sees it, is C_Q = eQV_zz/h, where V_zz is the largest principal value in size of the electric field gradient at the nucleus, with the atoms at rest and no spin. η is that tensor's asymmetry, from 0 to 1, and near 1 the sign of C_Q means little. Q is 2.85783 for ²H, −25.58 for ¹⁷O, 772 for ¹¹⁵In, 107 for ⁷¹Ga and 122 for ⁶⁷Zn, in mb (Pyykkö, Mol. Phys. 116, 1328, 2018), the last good to 8%. The cores are frozen, so their polarisation is left out. The atoms described are any H, any hydroxyl's O, the nearest metal to any H on metal and, where electrons are trapped, the nearby metal or pair of metals whose spheres gain most s electrons in r²SCAN. Beside an H, those must also match the metals that hold the electrons in our DFT code. If that leaves no O or no metal, the most changed one is added, which is that within 4 Å whose 1s level the defect moves most, up or down. In, Ga and Zn count as bonded to O within 2.65, 2.35 and 2.5 Å, and to H within 2.45, 2.2 and 2.25, and H to O within 1.3. Against PySCF's r²SCAN with all electrons in 11 small molecules, the gradients at In, Ga and Zn were on average 10 to 12% too small with the usual potentials, and 2 to 4% with semicore ones, which free the next s and p shells. With either they were about 4% too small at O, and 3% too large at H. In four cells of amorphous InGaZnO₄, semicore potentials raised In's by 10%, Ga's by 9% and Zn's by 4%. No value here is corrected for that. In five defects' cells with the usual potentials, a cutoff of 600 eV or four k-points moved an element's in r²SCAN by under 1% on average. No larger cell was tried, and no second code has repeated a film. Against seven measured couplings of Zn, Ga and O in crystalline oxides and hydroxides, r²SCAN's median miss was 20%, which misses our bar of 15%, LAK's 20% and HSE06's 18%. r²SCAN's were 20 to 26% too small at three Ga, 43% at the one Zn, and up to 17% too large at three O. With semicore potentials, which we tried afterwards, its median miss was 18%. We found none at In or H, or in a film. Sites with no such form, which can be most of them, give no value. Two sites that lead to one form count once, and a quantity is over those that have it in all its methods. The methods share their atoms, so they can agree on a difference that is only the sample's scatter."], "members": [{"member": "In:Ga:Zn = 1:1:2, cooled at 30 K/ps", "note": "Over 6 values, with a standard error of about 5.7. In 5, the form leaves a lasting rearrangement of the film. In 1, the form relaxes to another structure in HSE06. In 1, the form lies over another that a wider search found at its site.", "r²SCAN": 35.9, "LAK": 36.0, "HSE06": 37.2}, {"member": "In:Ga:Zn = 1:3:2, cooled at 10 K/ps", "note": "Over 14 values, with a standard error of about 4.1. In 5, the form leaves a lasting rearrangement of the film. In 2, the form lies over another that a wider search found at its site."}]}]}